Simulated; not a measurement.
{"formula": "Rh2AgSn4", "space_group": "R-3m", "property": "orbital make-up of the electronic states", "method": {"name": "r²SCAN, with Löwdin's projections of the states", "program": "our DFT code", "known_error": "In our tests on 61 crystals, our DFT code and VASP agreed within 0.05 eV on a centre and 1 point on a share nine times in ten, but another choice of orbitals often changes a share by 10 to 60% of itself, and typically moves a centre by 0.1 eV, or by 0.3 for an early metal's d and 0.7 for a metal's p."}, "notes": ["Our DFT code projects the states on free atoms' orbitals, made orthogonal by Löwdin's method, and our own script averages over energy, so counts and shares are approximate.", "A shell's centre is the mean energy of the middle 80% of its filled states, over all its element's atoms, and its marks are the means around their 10% and 90% points. Its count includes its share of the bonds, so a formally empty shell has one too.", "Energies are from the Fermi level, and states are counted down to −12 eV, or −17 for Sn 5s and Sn 5p. A shell may have gaps between its marks, so its centre is a mean and needn't be a level. Weight in a distant band can pull a mark far out, and the centre too.", "Densities of states are of both spins, and are converged to about 5%, except beside narrow peaks and in dips. Those at the Fermi level are averaged over about 0.1 eV, so beside a steep edge they take in its tail.", "The rest of the states lies in shells that aren't named, such as most elements' outer s, or in no orbital, as between the atoms. Most metals' empty p shells aren't projected on, so their neighbours' counts and shares take in part of that weight.", "These states are calculated without spin–orbit coupling, which would split Sn 5p."], "structure": {"cell": {"a": 4.28, "c": 28.076}, "sites": [["Rh", "6c", 0, 0, 0.0989], ["Ag", "3a", 0, 0, 0], ["Sn", "6c", 0, 0, 0.1984], ["Sn", "6c", 0, 0, 0.3905]], "relaxed_in": "r²SCAN", "starting_structure": "a calculated one from the Alexandria database"}, "values": {"filled_shells": {"Rh 4d": {"electrons_per_atom": 8.5, "centre_eV": -2.57, "lower_mark_eV": -4.7, "upper_mark_eV": -1.1}, "Ag 4d": {"electrons_per_atom": 9.8, "centre_eV": -5.04, "lower_mark_eV": -5.6, "upper_mark_eV": -3.7}, "Sn 5s": {"electrons_per_atom": 1.4, "centre_eV": -7.53, "lower_mark_eV": -9.8, "upper_mark_eV": -2.6}, "Sn 5p": {"electrons_per_atom": 2.5, "centre_eV": -3.3, "lower_mark_eV": -7.2, "upper_mark_eV": -0.6}}, "states_at_the_fermi_level_per_eV_per_atom": 0.38, "mean_states_per_eV_per_atom_in_ranges_from_the_fermi_level": {"−1.5 to 0 eV": 0.54, "−0.3 to 0 eV": 0.41, "0 to 0.3 eV": 0.37, "0 to 1.5 eV": 0.35}, "shares_at_the_fermi_level_percent": {"Sn 5p": 54, "Rh 4d": 29, "Sn 5s": 8, "Ag 4d": 2, "the rest": 6}, "states_at_the_fermi_level_per_eV_per_atom_of_its_element": {"Rh 4d": 0.39, "Ag 4d": 0.058, "Sn 5s": 0.055, "Sn 5p": 0.36}}, "ground_state": {"method": "r²SCAN", "program": "our DFT code", "energy_above_hull_meV_per_atom": 59, "magnetic_order": "none"}, "notes_on_the_results": {"notes": ["Within 1.5 eV of the Fermi level the density of states, per eV and atom and averaged over about 0.1 eV, is highest (0.69) at the lower end of that range. Within 1.5 eV of the Fermi level it is lowest (0.27) at the upper end of that range."]}, "run_times": {"this_property": ["Our DFT code, r²SCAN single point with density of states (7 atoms, 10×10×10 k-mesh, 18×18×18 k-mesh for the density of states): 35 s on 16 vCPUs (AMD EPYC)."]}}